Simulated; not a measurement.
{"material": "rutile TiO₂, as a (100) film strained 25% of the way to the lattice of WO₂", "wanted": "its permittivity, soft modes and gap, as a capacitor's dielectric", "series": ["rutile TiO₂, as a (hkl) film strained 25% of the way to the lattice of WO₂: the film's plane changes", "rutile TiO₂, as a (100) film strained 25% of the way to the lattice of an electrode: the electrode changes", "rutile TiO₂, as a (100) film strained towards the lattice of WO₂: the share of the misfit changes"], "method": "Plane-wave PAW DFT in VASP 6.6.1 (a patched build, r10), at 0 K and without spin, in a neutral periodic cell, Ti₈O₁₆. It has a cutoff of 600 eV, mostly the GW potentials, a correction for Pulay stress, and 16 k-points, moved a quarter of a step off Γ. The learned potential PET-MAD searched for distortions from 33 shaken starts, and PBEsol relaxed its lowest minimum. Each functional relaxed the atoms and the lattice itself, and went on downhill wherever a vibration at Γ was unstable, alone or with a strain, whose stiffness was taken from the learned potential. So only distortions with this cell's period were tried. The film is a bulk cell with no surfaces, which can stretch and shear out of its plane. Its strain is counted from the stress-free cell's lattice in the same functional, made tetragonal at its own volume, and is positive in tension. The electrode gives only its lattice, which is relaxed in that functional without spin, in a cell that lets its W atoms pair. The misfit is between the two crystals' lattices, each averaged to its ideal phase's symmetry. Force constants are by central differences: along all 69 directions in PBEsol, and along the soft and polar ones (15 in r²SCAN+rVV10 and 15 in the LDA) in the others, with PBEsol's between the rest. Optical permittivities and Born charges are by perturbation theory, which VASP doesn't have for meta-GGAs. So each permittivity that is labelled r²SCAN+rVV10 has that functional's structure and forces, but PBEsol's optical part and Born charges on that structure. For fields of 1 MV/cm, the atoms are relaxed at fixed strain under the field's forces on their zero-field Born charges, with the symmetry that the field leaves. Gaps are on a finer mesh through Γ. A hybrid's is for the r²SCAN+rVV10 structure, as PBEsol's gap there plus the hybrid's change from it on a coarse mesh. The dielectric-dependent hybrid is PBE0 with its share of exact exchange set to 1 over PBEsol's mean optical permittivity there.", "definitions": "Permittivities are relative and at fixed strain, for one domain with classical ions at 0 K, and have no part from moving walls, hopping defects or carriers. a, b and c are the conventional axes of the ideal rutile structure, as this cell deforms them. Where it shears them, values along a, b and c are along the three perpendicular directions that lie nearest to them. A mean is a third of the trace. A numerical range is for every force constant being 0.1 eV/Å² stiffer or softer, and a permittivity is given as over a value where a direction that carries a dipole is too flat to resolve. The permittivity between two fields is the change in electric displacement over the change in field, each applied to the relaxed cell. An axis's soft mode is the lowest transverse vibration that gives at least a tenth of the ions' permittivity along it, or else the one that gives most. Where several give about a tenth, a slight change in the forces can change which that is. Even with no strain, a film's plane can split equal vibrations, and so their share. A negative frequency is an imaginary one. A polar distortion is one that allows a polarisation which the ions on their ideal sites wouldn't, and may be only a dopant's off-centring. Shifts are from the nearest ideal sites, less the anions' mean shift. Their polarisation has no part from the electrons, and includes that of the atoms that move around a dopant or vacancy, which isn't ferroelectricity. Space groups hold within 0.012 Å, and coordinations are Hoppe's effective ones. A cell's framework is the bonds of the cations on Ti's sites, up to 1.3 times each one's mean length. The cell counts as its phase while it keeps most of the ideal framework's bonds, gains few others, and keeps roughly its shape, so it may be tilted, distorted, or rebuilt around a dopant.", "known_errors": ["Against measurements, where the first method is judged by marks that were set beforehand. In these checks alone, a cell with any polar distortion counts as having a 1/ε of 0, since none of the measured crystals is ferroelectric.", "1/ε of rutile, anatase, SnO₂ and GeO₂ at room temperature, in r²SCAN+rVV10, PBEsol and the LDA: 7 values are off by a mean 27%, 31% and 21%, or with signs −23%, −31% and −19% (mark 20%). That misses.", "1/ε of rutile, titanates and BaZrO₃ under 50 K, in r²SCAN+rVV10, PBEsol and the LDA: 6 values are off by a mean 32%, 49% and 31%, or with signs −27%, −49% and −2.7% (mark 20%). That misses.", "1/ε between undoped oxides or their axes, in r²SCAN+rVV10, PBEsol and the LDA: 20 changes are off by 23%, 24% and 26% of their mean size (mark 50%); the sign is right in 20, 20 and 20 of 20 (mark 80%). That passes. Scored again afterwards, with each polar cell's own permittivity: 20 changes are off by 24%, 26% and 26% of their mean size; the sign is right in 20, 19 and 20 of 20.", "Anatase's soft mode under strain, with no measurement on strained rutile, in r²SCAN+rVV10, PBEsol and the LDA: 3 changes are off by 113%, 121% and 62% of their mean size (mark 50%); the sign is right in 3, 3 and 3 of 3 (mark 100%). That misses.", "SrTiO₃'s permittivity between ±1 MV/cm at room temperature, from a fit that is probably extrapolated, and which of two directions in rutile a field lowers more, in r²SCAN+rVV10, PBEsol and the LDA: 1 value is off by 39%, 54% and 17%, or with signs 39%, 54% and 17% (mark 30%); the sign is right in 1, 1 and 1 of 1 (mark 100%). That misses.", "Undoped oxides' soft modes at room temperature, in r²SCAN+rVV10, PBEsol and the LDA: 11 values are off by a mean 17%, 27% and 15%, or with signs −14%, −27% and −9% (mark 15%). That misses.", "Lattice constants from rutile to RuO₂, IrO₂ and SnO₂, in r²SCAN+rVV10, PBEsol and the LDA: 6 changes are off by 10%, 17% and 16% of their mean size (mark 20%); the sign is right in 6, 6 and 6 of 6 (mark 100%). That passes.", "Undoped oxides' lattice constants at room temperature, in r²SCAN+rVV10, PBEsol and the LDA: 12 values are off by a mean 0.2%, 0.3% and 1.2%, or with signs −0.2%, −0.3% and −1.2% (mark 0.5%). That passes.", "Undoped oxides' optical permittivity, which for the first method is PBEsol's on its structure, in r²SCAN+rVV10, PBEsol and the LDA: 7 values are off by a mean 15%, 16% and 15%, or with signs 15%, 16% and 15% (mark 10%). That misses.", "Undoped oxides' gaps, mostly optical ones, in HSE06, the dielectric-dependent hybrid, r²SCAN+rVV10, PBEsol and the LDA: 18 values are off by a mean 8%, 6%, 29%, 42% and 40%, or with signs −2.6%, 3.0%, −29%, −42% and −40% (mark 10%); 11 changes are off by 38%, 20%, 38%, 48% and 43% of their mean size (mark 50%); the sign is right in 10, 11, 10, 9 and 10 of 11 (mark 80%). That passes.", "Undoped rutile TiO₂ is much too soft here. Its permittivity in r²SCAN+rVV10 is about 270 along a and 440 along c, against a measured 90 and 167 at room temperature, and 115 and 251 at 4 K (Samara and Peercy). So it probably turns polar too readily with strain or dopants. In PBEsol even the stress-free crystal distorts, by its vibration at (½, ½, ¼), which the real one doesn't.", "A ferroelectric cell's permittivity is that of one frozen domain. So a dopant or strain that makes it more polar can lower it here, and yet raise it at room temperature, by bringing the Curie point nearer. No such permittivity has a check against measurements.", "A finer k-mesh moved a soft mode's force constant by up to 0.1 eV/Å² in rutile, anatase and SrTiO₃, which is about 3% of a permittivity of 100, and 30% of one of 1,000. Equivalent axes can differ by as much. Four cases were repeated whole on finer meshes, which moved their gaps by under 1%.", "In the first 63 repeats in Quantum ESPRESSO, with other potentials, PBEsol's 1/ε differed by a median 3%. Soft crystals differed more: KTaO₃'s permittivity was about 330 here and 2,500 there, and BaO's 109 and 75.", "The learned potential slightly favours polar forms. Of the first 135 cells that were searched again from another seed, two ended lower, by 1 and 4 meV per formula unit. "], "doubts": ["Some of these results are doubtful; see the notes after them."], "static_permittivity_normal_to_the_film": {"r²SCAN+rVV10": 200, "PBEsol": 203, "LDA": 154}, "static_permittivity_along_a_b_c": {"r²SCAN+rVV10": [200, 270, 289], "PBEsol": [203, 270, 441], "LDA": [154, 202, 252]}, "mean_static_permittivity": {"r²SCAN+rVV10": 253, "PBEsol": 305, "LDA": 203}, "optical_permittivity_along_a_b_c": {"PBEsol on the r²SCAN+rVV10 structure": [7.19, 7.33, 8.84], "PBEsol": [7.08, 7.22, 8.78], "LDA": [7.25, 7.39, 8.87]}, "normal to the film": {"static_permittivity's_numerical_range": {"r²SCAN+rVV10": [189, 212], "PBEsol": [192, 216], "LDA": [148, 161]}, "permittivity_between_fields_of_±1_MV_per_cm": {"r²SCAN+rVV10": 176, "PBEsol": 224, "LDA": 143}, "polarisation_gained_in_each_field_uC_per_cm2": {"r²SCAN+rVV10": [15.53, 15.53], "PBEsol": [19.73, 19.73], "LDA": [12.6, 12.6]}, "energy_stored_in_each_field_J_per_cm3": {"r²SCAN+rVV10": [7.29, 7.29], "PBEsol": [9.16, 9.16], "LDA": [6.04, 6.04]}}, "soft_mode_along_a_b_c_per_cm": {"r²SCAN+rVV10": [123, 109, 132], "PBEsol": [120, 98, 105], "LDA": [140, 126, 143]}, "its_share_of_the_ions'_permittivity": {"r²SCAN+rVV10": [0.98, 0.99, 1.0], "PBEsol": [0.92, 0.21, 1.0], "LDA": [0.97, 0.98, 1.0]}, "the_cell's_lowest_and_highest_optical_vibration_per_cm": {"PBEsol": [10, 793]}, "gap_eV": {"r²SCAN+rVV10": 2.26, "PBEsol": 1.92, "LDA": 1.89, "HSE06": 3.45, "dielectric-dependent hybrid": 3.06}, "dielectric-dependent_hybrid's_share_of_exact_exchange": 0.128, "space_group": {"r²SCAN+rVV10": "Pnnm", "PBEsol": "C2, barely polar", "LDA": "Pnnm"}, "a_b_c_A": {"r²SCAN+rVV10": [4.569, 4.66, 2.906], "PBEsol": [4.58, 4.667, 2.897], "LDA": [4.531, 4.629, 2.878]}, "angles_deg": {"r²SCAN+rVV10": [90.0, 90.0, 90.0], "PBEsol": [90.0, 90.0, 90.0], "LDA": [90.0, 90.0, 90.0]}, "volume_per_formula_unit_A3": {"r²SCAN+rVV10": 30.93, "PBEsol": 30.96, "LDA": 30.18}, "mean_polar_shift_of_Ti_along_a_b_c_A": {"r²SCAN+rVV10": [0.0, 0.0, 0.0], "PBEsol": [0.0, 0.0, 0.0], "LDA": [0.0, 0.0, 0.0]}, "polarisation_of_the_ions'_shifts_by_formal_charges_uC_per_cm2": {"r²SCAN+rVV10": 0.0, "PBEsol": 0.0, "LDA": 0.0}, "saddles_that_it_left": {"PBEsol": ["Pnnm, with a vibration of 27i per cm, for a gain of 0.08 meV per formula unit", "C2/m, with a vibration of 18i per cm, for a gain of 0.02 meV per formula unit"]}, "as_a_film": {"normal_along_a_b_c": [1.0, 0.0, 0.0], "electrode's_a_c_A": {"r²SCAN+rVV10": [4.887, 2.772], "PBEsol": [4.89, 2.769], "LDA": [4.86, 2.755]}, "strain_of_a_c_that_sets_the_plane_percent": {"r²SCAN+rVV10": [1.65, -1.51], "PBEsol": [1.62, -1.45], "LDA": [1.69, -1.41]}, "mean_stress_in_the_plane_GPa": {"r²SCAN+rVV10": -2.1, "PBEsol": -1.9, "LDA": -1.9}, "energy_over_the_stress-free_cell_meV_per_formula_unit": {"r²SCAN+rVV10": 11.1, "PBEsol": 9.8, "LDA": 9.6}}, "what_explains_them_in_r²SCAN+rVV10": {"by_element": {"Ti": {"mean_bond_A": 1.95, "shortest_bond_A": 1.935, "coordination": 6.0, "largest_shift_A": 0.0, "mean_PBEsol_born_charge_along_a_b_c_e": [6.07, 6.26, 7.68]}, "O": {"largest_shift_A": 0.03, "mean_PBEsol_born_charge_along_a_b_c_e": [-3.03, -3.13, -3.84]}}, "framework's_bonds": {"ideal": 48, "lost": 0, "new": 0}, "valence_edge": {"over_the_mean_potential_at_the_oxygen_cores_eV": 122.73, "elements'_shares": {"O": 0.95, "Ti": 0.05}}, "conduction_edge": {"over_the_mean_potential_at_the_oxygen_cores_eV": 124.99, "elements'_shares": {"Ti": 0.96}}}, "changes": {"from": "rutile TiO₂, as a (100) film at 0% biaxial strain", "1000 over the static permittivity normal to the film": {"r²SCAN+rVV10": 1.3, "PBEsol": 1.5, "LDA": 1.4, "methods_agree_on_the_sign": "yes"}, "1000 over the mean static permittivity": {"r²SCAN+rVV10": 0.9, "PBEsol": 1.3, "LDA": 0.8, "methods_agree_on_the_sign": "yes"}, "the permittivity between fields of ±1 MV/cm normal to the film": {"r²SCAN+rVV10": -35.0, "PBEsol": -40.0, "LDA": -33.0, "methods_agree_on_the_sign": "yes"}, "the gap, in eV": {"r²SCAN+rVV10": 0.05, "PBEsol": 0.05, "LDA": 0.05, "HSE06": 0.05, "dielectric-dependent hybrid": 0.06, "methods_agree_on_the_sign": "yes"}}, "r²SCAN+rVV10_structure": {"cell_A": [[4.569, 4.66, 0.0], [4.569, -4.66, 0.0], [-4.569, 0.0, -5.812]], "fractional_positions": {"Ti": "0.3750 0.8750 0.7500; 0.1250 0.6250 0.2500; 0.8750 0.3750 0.7500; 0.2500 0.2500 0.5000; 0.6250 0.1250 0.2500; 0.0000 0.0000 0.0000; 0.7500 0.7500 0.5000; 0.5000 0.5000 0.0000", "O": "0.3702 0.1791 0.7500; 0.3798 0.5709 0.7500; 0.0541 0.7452 0.5000; 0.4459 0.7548 0.5000; 0.1298 0.3209 0.2500; 0.1202 0.9291 0.2500; 0.1959 0.5048 0.0000; 0.8798 0.0709 0.7500; 0.8702 0.6791 0.7500; 0.5541 0.2452 0.5000; 0.9459 0.2548 0.5000; 0.6202 0.4291 0.2500; 0.3041 0.9952 0.0000; 0.6959 0.0048 0.0000; 0.6298 0.8209 0.2500; 0.8041 0.4952 0.0000"}}, "notes_on_the_results": {"doubts": ["In PBEsol a vibration is so flat that the space group, and the directions of any tilts or polarisation, aren't settled."]}, "run_times": ["a search with the learned potential PET-MAD, 3 runs (12 to 24 atoms): 47 to 76 s each on 16 vCPUs (AMD EPYC).", "PBEsol relaxation in VASP, 9 runs (12 to 24 atoms): 225 to 939 s each on 16 vCPUs (AMD EPYC, Intel Xeon).", "PBEsol forces on displaced atoms in VASP, 20 runs (24 atoms): 512 to 1,437 s each on 16 vCPUs (AMD EPYC, Intel Xeon).", "r²SCAN+rVV10 relaxation in VASP, 3 runs (12 to 24 atoms): 807 to 1,492 s each on 16 vCPUs (AMD EPYC).", "PBEsol permittivity and Born charges by perturbation theory in VASP, 3 runs (24 atoms): 846 to 1,226 s each on 16 vCPUs (AMD EPYC, Intel Xeon).", "r²SCAN+rVV10 forces on displaced atoms in VASP, 5 runs (24 atoms): 730 to 937 s each on 16 vCPUs (AMD EPYC, Intel Xeon).", "r²SCAN+rVV10 relaxation under constant forces in VASP (24 atoms): 1,226 s on 16 vCPUs (Intel Xeon).", "r²SCAN+rVV10 levels on a fine mesh in VASP (24 atoms): 424 s on 16 vCPUs (AMD EPYC).", "PBEsol relaxation under constant forces in VASP (24 atoms): 423 s on 16 vCPUs (Intel Xeon).", "PBEsol levels on a fine mesh in VASP, 3 runs (24 atoms): 284 to 306 s each on 16 vCPUs (AMD EPYC).", "LDA relaxation in VASP, 3 runs (12 to 24 atoms): 205 to 877 s each on 16 vCPUs (AMD EPYC, Intel Xeon).", "LDA forces on displaced atoms in VASP, 2 runs (24 atoms): 286 to 476 s each on 16 vCPUs (Intel Xeon).", "LDA permittivity and Born charges by perturbation theory in VASP (24 atoms): 799 s on 16 vCPUs (Intel Xeon).", "LDA relaxation under constant forces in VASP (24 atoms): 172 s on 16 vCPUs (Intel Xeon).", "LDA levels on a fine mesh in VASP (24 atoms): 203 s on 16 vCPUs (AMD EPYC).", "HSE06 single point in VASP, 2 runs (24 atoms): 667 to 745 s each on 32 vCPUs (AMD EPYC).", "dielectric-dependent hybrid single point in VASP (24 atoms): 365 s on 32 vCPUs (Intel Xeon)."]}